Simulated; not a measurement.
{"series": "Al(C2H5)I* → AlI* + C2H5*, on the clean faces of conductors", "what_changes": "the face", "about": "These values are gathered from the members' own records, and the series may have further members that aren't given here. A pair of members is compared in the methods that have both. The methods disagree on it if two put it in opposite orders, each by more than any stated margin, and it's otherwise too close to tell if one is within that margin. Signs are counted likewise. A percentage is null where the mean size is within the margin. Agreement between methods doesn't show that they're right.", "quantities": [{"quantity": "the reaction's energy, in eV", "methods_and_checks": ["Plane-wave PAW DFT. rev-vdW-DF2 made the structures and vibrations, from starts that learned potentials proposed, and r²SCAN+rVV10, optB88-vdW and RPBE are single points on those structures. optB88-vdW is close kin to rev-vdW-DF2, so their agreement shows little, and RPBE has no dispersion, so it binds large fragments too weakly. A star marks what is adsorbed. Each fragment is alone in its cell on a clean face, where a film that grows is crowded and rough. Energies are electronic, with no zero-point energy unless they say so. Against 9 binding energies of H, O and small molecules on Ru, Rh and Ir, derived from measurements, the mean absolute error was 0.33 eV (29% of the mean size) in rev-vdW-DF2, 0.49 (43%) in r²SCAN+rVV10, 0.33 (29%) in optB88-vdW and 0.29 (25%) in RPBE. In rev-vdW-DF2, all of them were too strong. RPBE's error is mostly that of NH₃ and two alkanes, which it binds too weakly or not at all. In rev-vdW-DF2, 7 differences between them of over 0.2 eV (0.61 on average) were 25% off, and 100% had the right sign. So rev-vdW-DF2 missed our pass mark (0.2 eV and 25%, with differences under 50% off and 85% right in sign). Trends between faces are barely tested. No measured case had a halogen, a precursor or a large ligand, or was on Mo or a compound. In all 26 whole reactions that were checked against tabulated enthalpies (of metal halides, carbonyls and RuO₄), all four methods put the way from the gaseous precursor to the film too far uphill, by a mean 1.6 to 1.9 eV a molecule (47% to 57% of the mean size). Their spread doesn't show this error, and how it's shared among the steps is unknown."], "members": [{"member": "Al₃Sc(111)", "rev-vdW-DF2": 0.34, "r²SCAN+rVV10": 0.19, "optB88-vdW": 0.39, "RPBE": 0.37}, {"member": "Al₃Ta(110)", "note": "AlI* moves an atom of the slab by 0.86 Å, so it doesn't simply lie on the face as that was cut.", "rev-vdW-DF2": 0.55, "r²SCAN+rVV10": 0.74, "optB88-vdW": 0.52, "RPBE": 0.53}, {"member": "Al₃Ti(110)", "rev-vdW-DF2": 0.48, "r²SCAN+rVV10": 0.52, "optB88-vdW": 0.46, "RPBE": 0.37}, {"member": "D0₂₃-ZrAl₃(110)", "rev-vdW-DF2": 0.41, "r²SCAN+rVV10": 0.4, "optB88-vdW": 0.39, "RPBE": 0.33}, {"member": "γ-TiAl(110)", "rev-vdW-DF2": 0.34, "r²SCAN+rVV10": 0.37, "optB88-vdW": 0.32, "RPBE": 0.24}, {"member": "η₂-CuAl(001)", "rev-vdW-DF2": -0.13, "r²SCAN+rVV10": -0.03, "optB88-vdW": -0.15, "RPBE": -0.01}, {"member": "θ-CuAl₂(001)", "rev-vdW-DF2": 0.17, "r²SCAN+rVV10": 0.27, "optB88-vdW": 0.24, "RPBE": 0.22}, {"member": "θ-CuAl₂(101)", "rev-vdW-DF2": 0.14, "r²SCAN+rVV10": 0.04, "optB88-vdW": 0.21, "RPBE": 0.0}], "agreement": {"margin": 0.05, "all methods but RPBE": {"on_each_member's_sign": {"agree": 6, "disagree": 0, "too_close_to_tell": 2}, "on_each_pair's_order": {"agree": 23, "disagree": 2, "too_close_to_tell": 3}}, "all methods": {"on_each_member's_sign": {"agree": 6, "disagree": 0, "too_close_to_tell": 2}, "on_each_pair's_order": {"agree": 19, "disagree": 2, "too_close_to_tell": 7}}, "r²SCAN+rVV10 against rev-vdW-DF2": {"on_each_member's_sign": {"agree": 6, "disagree": 0, "too_close_to_tell": 2}, "on_each_pair's_order": {"agree": 24, "disagree": 1, "too_close_to_tell": 3}, "mean_difference": 0.025, "mean_absolute_difference_as_percent_of_the_mean_size": 28.1, "mean_absolute_difference_in_changes_between_members_as_percent_of_their_mean_size": 51.8}, "optB88-vdW against rev-vdW-DF2": {"on_each_member's_sign": {"agree": 8, "disagree": 0}, "on_each_pair's_order": {"agree": 25, "disagree": 0, "too_close_to_tell": 3}, "mean_difference": 0.01, "mean_absolute_difference_as_percent_of_the_mean_size": 11.7, "mean_absolute_difference_in_changes_between_members_as_percent_of_their_mean_size": 18.9}, "RPBE against rev-vdW-DF2": {"on_each_member's_sign": {"agree": 6, "disagree": 0, "too_close_to_tell": 2}, "on_each_pair's_order": {"agree": 21, "disagree": 0, "too_close_to_tell": 7}, "mean_difference": -0.0313, "mean_absolute_difference_as_percent_of_the_mean_size": 25.4, "mean_absolute_difference_in_changes_between_members_as_percent_of_their_mean_size": 42.8}}}, {"quantity": "the barrier, as the rise from the reactants to the highest of them, the top and the products, in eV", "methods_and_checks": ["Plane-wave PAW DFT. rev-vdW-DF2 made the structures and vibrations, from starts that learned potentials proposed, and r²SCAN+rVV10, optB88-vdW and RPBE are single points on those structures. optB88-vdW is close kin to rev-vdW-DF2, so their agreement shows little, and RPBE has no dispersion, so it binds large fragments too weakly. A star marks what is adsorbed. Each fragment is alone in its cell on a clean face, where a film that grows is crowded and rough. Energies are electronic, with no zero-point energy unless they say so. Against 15 barriers of small molecules on Ru, Rh, Ir and NiAl, derived from measurements (three are those of functionals that match molecular beams, one of them RPBE), the mean absolute error was 0.41 eV (46% of the mean size) in rev-vdW-DF2, 0.50 (55%) in r²SCAN+rVV10, 0.35 (39%) in optB88-vdW and 0.16 (18%) in RPBE. On average rev-vdW-DF2 put the 7 from the gas 0.56 eV (77%) too low, the 5 splittings on the surface 0.29 eV (31%) too low and the 3 recombinations 0.28 eV (22%) too high. In rev-vdW-DF2, 29 differences between them of over 0.2 eV (0.87 on average) were 58% off, and 86% had the right sign. So rev-vdW-DF2 missed our pass mark (0.2 eV and 25%, with differences under 50% off and 85% right in sign). RPBE met it. Trends between faces are barely tested. No measured case had a halogen, a precursor or a large ligand, or was on Mo or a silicide. In all 26 whole reactions that were checked against tabulated enthalpies (of metal halides, carbonyls and RuO₄), all four methods put the way from the gaseous precursor to the film too far uphill, by a mean 1.6 to 1.9 eV a molecule (47% to 57% of the mean size). Their spread doesn't show this error, and how it's shared among the steps is unknown."], "members": [{"member": "Al₃Sc(111)", "rev-vdW-DF2": 1.13, "r²SCAN+rVV10": 1.1, "optB88-vdW": 1.17, "RPBE": 1.26}, {"member": "Al₃Ta(110)", "note": "AlI* moves an atom of the slab by 0.86 Å, so it doesn't simply lie on the face as that was cut. On a rigid slab the saddle has no imaginary mode, so its lowest one is left out of the rates.", "r²SCAN+rVV10": 0.9, "optB88-vdW": 0.8, "RPBE": 0.76}, {"member": "Al₃Ti(110)", "rev-vdW-DF2": 0.48, "r²SCAN+rVV10": 0.52, "optB88-vdW": 0.46, "RPBE": 0.5}, {"member": "D0₂₃-ZrAl₃(110)", "rev-vdW-DF2": 0.45, "r²SCAN+rVV10": 0.45, "optB88-vdW": 0.46, "RPBE": 0.49}, {"member": "γ-TiAl(110)", "rev-vdW-DF2": 0.38, "r²SCAN+rVV10": 0.38, "optB88-vdW": 0.38, "RPBE": 0.44}, {"member": "η₂-CuAl(001)", "rev-vdW-DF2": 0.67, "r²SCAN+rVV10": 0.7, "optB88-vdW": 0.66, "RPBE": 0.74}, {"member": "θ-CuAl₂(001)", "rev-vdW-DF2": 0.57, "r²SCAN+rVV10": 0.61, "optB88-vdW": 0.55, "RPBE": 0.6}, {"member": "θ-CuAl₂(101)", "rev-vdW-DF2": 0.79, "r²SCAN+rVV10": 0.8, "optB88-vdW": 0.88, "RPBE": 0.9}]}]}